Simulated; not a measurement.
{"formula": "K2B6H6", "space_group": "Fm-3m", "property": "lattice thermal conductivity", "of": {"temperature_K": 300}, "method": {"name": "the phonons' Boltzmann equation with three-phonon, four-phonon and isotope scattering, and wave-like tunnelling between branches, on forces from r²SCAN", "program": "The DFT code, phono3py 4.13 and FourPhonon 1.3, with our own scripts for the force constants", "known_error": "In our tests near 300 K, some in PBEsol, crystals that were too anharmonic for this method or had imaginary modes came out at 0.3 to 4 times the measured value."}, "notes": ["Wavevectors q are in the reciprocal axes of the conventional cell.", "The remaining notes are on the crystal's structure and ground state.", "The gap in r²SCAN is typically 20 to 30% too narrow, by our tests."], "caution": "Some of these results are doubtful; see the notes after them.", "values": {"conductivity_W_per_m_K": null}, "structure": {"cell": {"a": 8.782}, "sites": [["K", "8c", 0.25, 0.25, 0.25], ["B", "24e", 0.1387, 0, 0], ["H", "24e", 0.2755, 0, 0]], "relaxed_in": "r²SCAN", "starting_structure": "a measured one from the Crystallography Open Database"}, "ground_state": {"method": "r²SCAN", "program": "dft", "energy_above_hull_meV_per_atom": 33, "magnetic_order": "none"}, "notes_on_the_results": {"notes": ["The conductivity isn't settled, since the calculation gives its phonons a mean width of 14.5% of their frequencies, which is too wide for the method, whose limit is 8%. That width may be the method's error, since the crystal has stiff bonds, with phonons up to 2579 cm⁻¹, and where such bonds swing, as in a molecular ion, this method can overstate four-phonon scattering. Without four-phonon scattering, whose calculated rates are unsure once they are so high, the mean width would be 0.6%. The fitted force constants give no imaginary phonon.", "The solution itself came to 2.61 W/(m K), as a mean over directions. That and the figures below may be far off, and count as no values. In our tests, crystals that were too anharmonic mostly came out at 0.4 to 0.9 times their measured conductivities, but CuI at 4 times. The force constants were fitted to the forces in 44 randomly displaced supercells, with Born charges found by perturbation theory with r²SCAN.", "The heat capacity is 1.62 MJ/(m³ K). In displacements as large as classical thermal motion's, the cubic forces are 18% of the harmonic ones. The strongest bonds set that figure, which says little of a loosely held atom. Over all the modes, most of which carry little heat, the phonons' widths are on average 14.5% of their frequencies, and would be 0.6% without four-phonon scattering. Four-phonon collisions make 33% of the scattering of those that carry the heat.", "Half of the heat is carried by phonons below 59 cm⁻¹, and nine tenths below 94, in a spectrum that reaches 2579 and whose widest gap runs from 1082 to 2531. Half is carried by free paths of over 14 nm, in modes that hold 2.3% of the heat capacity. Half is carried by phonons that are faster than 2.4 km/s, and half by those that live longer than 5.6 ps. These medians follow whichever modes still carry the heat, so more scattering can raise them.", "By frequency, in steps of 20 cm⁻¹ from zero, the shares of the heat are 6, 22, 20, 34, 9 and 4%, with 4% above 120. By branch, counted from the lowest at each wavevector, the first 6 carry 31, 28, 31, 0, 2 and 1%, and the other 36 together 5%.", "These are the 8 modes with the largest shares of the heat on this mesh of 729 wavevectors, each with its number of equivalent wavevectors, its frequency, speed and lifetime, and their joint share: branch 3 at q = (1/9, 1/9, 1/9), ×8, 34 cm⁻¹, 4.5 km/s, 10 ps, 5.4%; branch 3 at q = (1/3, 1/9, 1/9), ×24, 61 cm⁻¹, 4.1 km/s, 6.1 ps, 5.4%; branch 3 at q = (2/9, 0, 0), ×6, 36 cm⁻¹, 4.3 km/s, 15 ps, 4.7%; branch 2 at q = (1/9, 1/9, 1/9), ×8, 17 cm⁻¹, 2.3 km/s, 23 ps, 3.0%; branch 1 at q = (1/9, 1/9, 1/9), ×8, 17 cm⁻¹, 2.3 km/s, 23 ps, 3.0%; branch 3 at q = (2/9, 2/9, 0), ×12, 52 cm⁻¹, 4.1 km/s, 5.9 ps, 2.8%; branch 1 at q = (2/9, 2/9, 0), ×12, 27 cm⁻¹, 2.2 km/s, 19 ps, 2.6%; branch 1 at q = (1/3, 1/9, 1/9), ×24, 35 cm⁻¹, 2.6 km/s, 6.9 ps, 2.6%. The modes nearest Γ also stand for the longer waves that the mesh misses, so their shares, and those of the lowest frequencies, depend on the mesh. The four-phonon rates are sampled at random, so the lifetime and share of a mode that is scattered mostly that way can be far off.", "It would be 115% higher without four-phonon scattering, 1% higher with one isotope of each element, and 1% lower by relaxation times, which treat every collision as resisting the flow. The rise without four-phonon scattering is more than those collisions' share suggests, partly since it rests on modes with little other scattering, which are sampled coarsely. Tunnelling between modes gives 25% of it, or 0.66 W/(m K), which is left out of the shares of the heat above. Our own correction for the longest sound waves, which phono3py's mesh samples poorly, gives 8% of the conductivity. In grains of 100 nm, whose walls scatter every phonon, it is 2.27 W/(m K), or 87% as much. That includes 0.66 W/(m K) of tunnelling, which was calculated again with the walls' scattering added to the modes' widths. Of the heat in those grains, tunnelling aside, half is carried below 61 cm⁻¹ and nine tenths below 100, and the lowest three branches carry 89%. Tunnelling isn't calculated again for the mean values without four-phonon scattering and with one isotope of each element, but is held at 0.66 W/(m K).", "By the fitted force constants, the lowest optical mode at Γ is 95 cm⁻¹, with 73% of its kinetic energy on B and 27% on H; and the lowest mode of the waves that double the cell, at L, is 54 cm⁻¹, moving the atoms mostly across the wavevector, with 53% of its kinetic energy on K and 43% on B. A mode can be low because its atoms are heavy, so these shares needn't show which atom is held most loosely.", "At 300 K its phonons are strongly damped. Heat then also shifts their frequencies, which is left out, and can change the value by a third or more. The widths and the four-phonon share may be too high, and the conductivity too low, since the crystal has stiff bonds, with phonons up to 2579 cm⁻¹, and where such bonds swing, as in a molecular ion, this method can overstate four-phonon scattering. Hydrogen's zero-point motion is large, and its effect on the force constants is left out. In our test, r²SCAN gave LiH 1.5 times its measured conductivity, and NaH 3 times a pressed pellet's.", "A separate calculation of its harmonic spectrum, by frozen waves, found no imaginary mode at its own wavevectors."]}, "run_times": {"this_property": ["Drawing of randomly displaced supercells: 2 s on 4 vCPUs (AMD EPYC).", "r²SCAN single point, 40 runs: from 4 s (56 atoms, 9 k-points) to 19 s (70 atoms, 3×3×3 k-mesh) on 16 vCPUs (AMD EPYC), summing to 5.3 min.", "r²SCAN single point, 8 runs (42 atoms, 12 k-points): 8 to 13 s each on 4 vCPUs (AMD EPYC), summing to 83 s.", "r²SCAN DFPT permittivity and Born charges with their ground state (14 atoms, 4×4×4 k-mesh, further k-points of its own for the field's response): 12 s on 4 vCPUs (AMD EPYC).", "phono3py and FourPhonon, phonon Boltzmann transport with three-phonon scattering and randomly sampled four-phonon processes, after a fit of force constants to given forces (14 atoms, 729 three-phonon q-points): 87 s on 16 vCPUs (Intel Xeon).", "Together these used 1.9 vCPU-hours."]}}